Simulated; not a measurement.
{"formula": "Tm3Al2", "space_group": "P4_2/mnm", "property": "plasma frequency and Fermi velocity", "method": {"name": "r²SCAN", "program": "Our DFT code and BoltzTraP2 26.3.1", "known_error": "In our tests on 28 metals, its plasma frequencies missed the measured ones by 13% in the median and were mostly too high, most of all in the magnets Fe and FeSn, at 1.7 and 2.6 times the measured."}, "notes": ["BoltzTraP2 interpolated the bands from 1305 irreducible k-points. The sums over the Fermi surface are at 300 K, without spin–orbit coupling, averaged over magnetic domains. The plasma frequency is Drude's, unscreened. All electrons are taken to have one mean free path λ, which isn't calculated. Correlations that make electrons heavier are left out.", "These are the figures of the magnetic order that is given, and can change much with that order.", "The remaining notes are on the crystal's structure and ground state.", "Tm is calculated as trivalent, with its 4f electrons held in the core, so their moment and levels are left out. Its PAW file is pslibrary's, regenerated with an added f projector that was set by agreement with VASP."], "caution": "The crystal's structure or ground state is in some doubt; see the notes after the results.", "structure": {"cell": {"a": 8.08, "c": 7.498}, "sites": [["Tm", "4d", 0, 0.5, 0.25], ["Tm", "4f", 0.1518, 0.1518, 0], ["Tm", "4g", 0.2985, 0.7015, 0], ["Al", "8j", 0.3809, 0.3809, 0.1984]], "relaxed_in": "r²SCAN", "starting_structure": "a calculated one from the Materials Project"}, "values": {"plasma_frequency_eV": 1.26, "rms_fermi_velocity_1e5_m_per_s": 1.57, "resistivity_times_mean_free_path_1e-16_ohm_m2": 53.5, "lowest_plasma_frequency_eV": 1.25, "highest_plasma_frequency_eV": 1.26, "resistivity_times_mean_free_path_along_best_axis_1e-16_ohm_m2": 53.0, "resistivity_times_mean_free_path_along_worst_axis_1e-16_ohm_m2": 54.5}, "ground_state": {"method": "r²SCAN", "program": "our DFT code", "energy_above_hull_meV_per_atom": 11, "magnetic_order_without_4f_moments": "antiferromagnetic"}, "notes_on_the_results": {"notes": ["The plasma frequency is 1.26 eV in the ab plane and 1.25 along c, with a root mean square of 1.26. On their own k-mesh, these sums have 0.60 states per eV and atom at the Fermi level.", "The resistivity times λ is 53.0 × 10⁻¹⁶ Ω m² in the ab plane and 54.5 along c, with a harmonic mean of 53.5.", "The remaining notes are on the crystal's structure and ground state.", "Only some starts reach its moments, and DFT often gives such a metal moments that the real one lacks, so this one's may not be real."]}, "run_times": {"this_property": ["Our DFT code, r²SCAN single point with band energies, 10 runs (20 atoms, 180 k-points, spin-polarised): from 3.1 min (bands at 88 k-points) to 5.4 min (bands at 320 k-points) on 16 vCPUs (AMD EPYC), summing to 42 min.", "BoltzTraP2, band interpolation and Boltzmann transport, 5 runs (20 atoms, 22 bands): from 4 s (40 irreducible k-points) to 16 s (1,305 irreducible k-points) on 4 vCPUs (AMD EPYC), summing to 39 s.", "Together these used 11 vCPU-hours."]}}